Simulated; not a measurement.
{"formula": "Na3LiRu2O6", "space_group": "C2/m", "property": "a calculation that gave no result", "of": {"calculation": "magnetocrystalline anisotropy", "settings": {"functional": "r2SCAN", "self-consistent": false}}, "method": {"name": "magnetocrystalline anisotropy, for the crystal as relaxed in r²SCAN", "program": "dft"}, "notes": ["The remaining notes are on the crystal's structure and ground state.", "r²SCAN can choose the wrong magnetic order, or give one to a crystal that really has none."], "caution": "The crystal's structure or ground state is in some doubt; see the notes after the results.", "structure": {"cell": {"a": 5.339, "b": 9.101, "c": 5.534, "beta": 108.8}, "sites": [["Na", "2a", 0, 0, 0], ["Na", "4g", 0, 0.3403, 0], ["Li", "2d", 0, 0.5, 0.5], ["Ru", "4h", 0, 0.1683, 0.5], ["O", "4i", 0.215, 0, 0.7034], ["O", "8j", 0.2416, 0.3223, 0.7045]], "relaxed_in": "r²SCAN", "starting_structure": "a calculated one from the Open Quantum Materials Database"}, "ground_state": {"method": "r²SCAN", "program": "dft", "energy_above_hull_meV_per_atom": 0, "magnetic_order": "antiferromagnetic"}, "notes_on_the_results": {"notes": ["The anisotropy is not settled, since second variation couldn't be solved, and self-consistent runs alone aren't made for an order of so low a symmetry. The finest k-mesh has 75 points, with a smearing of 0.05 eV.", "The remaining notes are on the crystal's structure and ground state.", "In its magnetic order, a distortion strains the crystal by up to 1.4% and shifts atoms by up to 0.04 Å, which is averaged out in the structure that is given.", "Without a U, the gap in r²SCAN of a compound with moments on an open d shell can be several times too narrow.", "The ground state leaves out spin–orbit coupling, which is strong on Ru, and can change or remove the moments, and with them the order and any gap."]}, "run_times": {"this_calculation": ["r²SCAN single point with force-theorem magnetic anisotropy, stopped by an error (24 atoms, 75 k-points, spin-polarised): 69 s on 16 vCPUs (Intel Xeon).", "r²SCAN single point (24 atoms, 75 k-points, spin-polarised): 30 s on 16 vCPUs (Intel Xeon).", "pymatgen, Ewald sums of magnetic dipoles: 1 s on 4 vCPUs (AMD EPYC).", "Together these used 26 vCPU-minutes."]}}